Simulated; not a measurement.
{"formula": "LaAuIn", "space_group": "Pnma", "property": "Bader charges", "method": {"name": "r²SCAN, with Bader's analysis of the density", "program": "our DFT code", "known_error": "In our tests on over 100 crystals, our DFT code's and VASP's mean charges of an element differed by 0.01 e in the median, and by about 0.3 e at most, in perchlorates, where our DFT code's match a calculation with all the electrons."}, "notes": ["A Bader charge is not an oxidation state: in a salt it's usually smaller, and in an alloy it also counts how the atoms share the space.", "Our own script averages the atoms' charges, and gives any maximum of the density on a bond between two like atoms of a non-metal or metalloid to those atoms.", "Electrons between the atoms, as in an electride, count as an atom's unless the density has a maximum there.", "The values leave out spin–orbit coupling."], "values": {"mean_charges_e": {"La": 1.53, "Au": -1.44, "In": -0.09}, "mean_basin_volumes_Å3": {"La": 23.5, "Au": 29.6, "In": 23.9}}, "structure": {"cell": {"a": 7.705, "b": 4.815, "c": 8.293}, "sites": [["La", "4c", 0.0116, 0.25, 0.2075], ["Au", "4c", 0.2873, 0.25, 0.9114], ["In", "4c", 0.1842, 0.25, 0.5826]], "relaxed_in": "r²SCAN", "starting_structure": "a calculated one from the Alexandria database"}, "ground_state": {"method": "r²SCAN", "program": "our DFT code", "energy_above_hull_meV_per_atom": 33, "magnetic_order": "none"}, "notes_on_the_results": {"notes": ["The remaining notes are on the crystal's structure and ground state.", "The crystal lies 33 meV per atom above another structure of this formula, a measured one (COD 1510189) in space group P-62m."]}, "run_times": {"this_property": ["Our DFT code, r²SCAN single point with Bader charges (12 atoms, 300 k-points): 10 s on 16 vCPUs (AMD EPYC)."]}}